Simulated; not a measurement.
{"formula": "Y2Fe3Si5", "space_group": "Ibam", "property": "electric field gradients and quadrupole couplings", "method": {"name": "r²SCAN", "program": "dft", "known_error": "In our tests on 74 crystals, none a known magnet or with a U, 83 quadrupole couplings lay typically 10% from the measured ones, but small ones can be far off, and in four salts with nearly degenerate d orbitals Fe's Mössbauer splittings were mostly 1.6 to 3 times too large."}, "notes": ["The gradients are for atoms at rest. Vzz is the tensor's principal value of largest size. A site's number counts its element's sites in the structure's order.", "The remaining notes are on the crystal's structure and ground state.", "r²SCAN puts the magnetic metals Cr, Fe and Co too low in energy beside many of their compounds, so one that has been made can seem unstable, most of all where that element is among its competing phases.", "r²SCAN can give a metal moments that are too large, or that the real one lacks, and can choose the wrong order."], "caution": "Some of these results are doubtful; see the notes after them.", "structure": {"cell": {"a": 9.419, "b": 11.824, "c": 5.389}, "sites": [["Y", "8j", 0.232, 0.3638, 0], ["Fe", "4a", 0, 0, 0.25], ["Fe", "8j", 0.089, 0.6428, 0], ["Si", "4b", 0.5, 0, 0.25], ["Si", "8g", 0, 0.2137, 0.25], ["Si", "8j", 0.1725, 0.1002, 0]], "relaxed_in": "r²SCAN", "starting_structure": "a guess, made by putting other elements into another crystal's structure, and relaxing or resizing it with learned potentials"}, "values": {"sites": {"Y": {"Vzz_1e21_V_per_m2": 4.61, "asymmetry": 0.18}, "Fe1": {"Vzz_1e21_V_per_m2": -1.8, "asymmetry": 0.81, "Vzz_axis": "at 45° to its shortest bond (to Si)"}, "Fe2": {"Vzz_1e21_V_per_m2": -3.26, "asymmetry": 0.23}, "Si1": {"Vzz_1e21_V_per_m2": -4.83, "asymmetry": 0.11}, "Si2": {"Vzz_1e21_V_per_m2": 3.37, "asymmetry": 0.2}, "Si3": {"Vzz_1e21_V_per_m2": -4.29, "asymmetry": 0.44}}}, "ground_state": {"method": "r²SCAN", "program": "dft", "energy_above_hull_meV_per_atom": 9, "magnetic_order": "antiferromagnetic"}, "notes_on_the_results": {"notes": ["By Löwdin's projections, Fe1's d orbitals hold 6.89 electrons, and dxy + dx²−y² − (dxz + dyz)/2 − dz² is −0.10, with z along the axis of Vzz; Fe2's d orbitals hold 7.09 electrons, and dxy + dx²−y² − (dxz + dyz)/2 − dz² is −0.15, with z along the axis of Vzz. These counts move charge from anions to cations, so they compare only between sites with like neighbours, and to about 0.03 electron. A positive imbalance makes Vzz more positive, but uneven p orbitals, which aren't counted, often outweigh it.", "At Y, Si1, Si2 and Si3, a coarser mesh of k-points may change the gradient by up to a quarter, or by 0.04 × 10²¹ V/m² where it is small.", "The gradients are those of the magnetic state, whose order, uneven filling of the orbitals or slight distortion can give a site a gradient or an asymmetry that the structure's symmetry forbids. Where it makes a site's atoms differ, the largest is given. Vzz runs from −3.26 to −2.38 at Fe2, from +4.22 to +4.61 at Y and from −4.29 to −3.50 at Si3.", "Where the asymmetry is near 1, Vzz's sign and axis say little.", "The remaining notes are on the crystal's structure and ground state.", "In its magnetic order, a distortion strains the crystal by up to 0.2% and shifts atoms by up to 0.02 Å, which is averaged out in the structure that is given."]}, "run_times": {"this_property": ["r²SCAN single point with electric field gradients, 2 runs (40 atoms, spin-polarised): 3.6 min (96 k-points) and 6.2 min (180 k-points) on 16 vCPUs (Intel Xeon).", "r²SCAN single point (40 atoms, 180 k-points, spin-polarised): 7.7 min on 16 vCPUs (Intel Xeon).", "Together these used 4.7 vCPU-hours."]}}